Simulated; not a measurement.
{"formula": "Zr2Co2Zn", "space_group": "Immm", "property": "plasma frequency and Fermi velocity", "method": {"name": "r²SCAN", "program": "The DFT code and BoltzTraP2 26.3.1", "known_error": "In our tests on 28 metals, its plasma frequencies missed the measured ones by 13% in the median and were mostly too high, most of all in the magnets Fe and FeSn, at 1.7 and 2.6 times the measured."}, "notes": ["BoltzTraP2 interpolated the bands from 3995 irreducible k-points. The sums over the Fermi surface are at 300 K, without spin–orbit coupling. The plasma frequency is Drude's, unscreened. All electrons are taken to have one mean free path λ, which isn't calculated. Correlations that make electrons heavier are left out.", "These are the figures of the magnetic order that is given, and can change much with that order.", "The remaining notes are on the crystal's structure and ground state.", "r²SCAN puts the magnetic metals Cr, Fe and Co too low in energy beside many of their compounds, so one that has been made can seem unstable, most of all where that element is among its competing phases.", "r²SCAN can give a metal moments that are too large, or that the real one lacks, and can choose the wrong order."], "structure": {"cell": {"a": 4.124, "b": 5.141, "c": 7.472}, "sites": [["Zr", "4i", 0, 0, 0.2911], ["Co", "4g", 0, 0.282, 0], ["Zn", "2b", 0, 0.5, 0.5]], "relaxed_in": "r²SCAN", "starting_structure": "a calculated one from the Open Quantum Materials Database"}, "values": {"plasma_frequency_eV": 3.25, "rms_fermi_velocity_1e5_m_per_s": 3.3, "resistivity_times_mean_free_path_1e-16_ohm_m2": 17.5, "lowest_plasma_frequency_eV": 2.33, "highest_plasma_frequency_eV": 4.06, "resistivity_times_mean_free_path_along_best_axis_1e-16_ohm_m2": 12.6, "resistivity_times_mean_free_path_along_worst_axis_1e-16_ohm_m2": 27.9}, "ground_state": {"method": "r²SCAN", "program": "dft", "energy_above_hull_meV_per_atom": 40, "magnetic_order": "antiferromagnetic"}, "notes_on_the_results": {"notes": ["The plasma frequency is 4.06 eV along a, 3.12 along c and 2.33 along b, with a root mean square of 3.25. On their own k-mesh, these sums have 0.59 states per eV and atom at the Fermi level.", "The resistivity times λ is 12.6 × 10⁻¹⁶ Ω m² along a, 17.8 along c and 27.9 along b, with a harmonic mean of 17.5."]}, "run_times": {"this_property": ["r²SCAN single point with band energies, 2 runs (10 atoms, 576 k-points, spin-polarised): 29 s (bands at 230 k-points) and 32 s (bands at 90 k-points) on 16 vCPUs (AMD EPYC).", "BoltzTraP2, band interpolation and Boltzmann transport, 4 runs (10 atoms): from 4 s (14 bands, 90 irreducible k-points) to 17 s (16 bands, 1,488 irreducible k-points) on 4 vCPUs, summing to 36 s.", "BoltzTraP2, band interpolation and Boltzmann transport (10 atoms, 16 bands, 3,995 irreducible k-points): 56 s on 32 vCPUs (AMD EPYC).", "r²SCAN single point with band energies, 15 runs (10 atoms, 576 k-points, spin-polarised): from 27 s (bands at 496 k-points) to 38 s (bands at 570 k-points) on 16 vCPUs (AMD EPYC), summing to 8.2 min.", "Together these used 3.0 vCPU-hours."]}}